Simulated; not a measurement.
{"formula": "Li6Zr6HCl18", "space_group": "P1", "property": "Bader charges", "method": {"name": "r²SCAN, with Bader's analysis of the density", "program": "our DFT code", "known_error": "In our tests on over 100 crystals, our DFT code's and VASP's mean charges of an element differed by 0.01 e in the median, and by about 0.3 e at most, in perchlorates, where our DFT code's match a calculation with all the electrons."}, "notes": ["Sites are numbered by element in the order of the structure's list, and are given only where an element's atoms differ by 0.05 e or more.", "A Bader charge is not an oxidation state: in a salt it's usually smaller, and in an alloy it also counts how the atoms share the space.", "Our own script averages the atoms' charges, and gives any maximum of the density on a bond between two like atoms of a non-metal or metalloid to those atoms.", "The remaining notes are on the crystal's structure and ground state.", "r²SCAN can choose the wrong magnetic order, or give one to a crystal that really has none."], "caution": "The crystal's structure or ground state is in some doubt; see the notes after the results.", "values": {"mean_charges_e": {"Li": 0.92, "Zr": 1.54, "H": -0.8, "Cl": -0.78}, "charges_of_unlike_sites_e": {"Cl1": -0.83, "Cl2": -0.83, "Cl3": -0.76, "Cl4": -0.76, "Cl5": -0.84, "Cl6": -0.84, "Cl7": -0.76, "Cl8": -0.73, "Cl9": -0.76, "Cl10": -0.73, "Cl11": -0.73, "Cl12": -0.83, "Cl13": -0.84, "Cl14": -0.74, "Cl15": -0.73, "Cl16": -0.76, "Cl17": -0.73, "Cl18": -0.76}, "mean_basin_volumes_Å3": {"Li": 3.8, "Zr": 15.1, "H": 5.8, "Cl": 29.8}}, "structure": {"cell": {"a": 8.899, "b": 9.686, "c": 9.702, "alpha": 110.86, "beta": 107.85, "gamma": 107.77}, "sites": [["Li", "1a", 0, 0, 0], ["Li", "1a", 0.0671, 0.5179, 0.693], ["Li", "1a", 0.2531, 0.372, 0.4439], ["Li", "1a", 0.3321, 0.8987, 0.1466], ["Li", "1a", 0.4472, 0.822, 0.5247], ["Li", "1a", 0.8816, 0.0698, 0.626], ["Zr", "1a", 0.4097, 0.3533, 0.8415], ["Zr", "1a", 0.504, 0.3111, 0.1606], ["Zr", "1a", 0.641, 0.6765, 0.2137], ["Zr", "1a", 0.688, 0.2208, 0.9347], ["Zr", "1a", 0.8284, 0.5843, 0.9829], ["Zr", "1a", 0.9142, 0.5366, 0.2982], ["H", "1a", 0.6702, 0.4378, 0.0778], ["Cl", "1a", 0.0349, 0.7494, 0.8838], ["Cl", "1a", 0.1045, 0.2546, 0.5785], ["Cl", "1a", 0.136, 0.7068, 0.2302], ["Cl", "1a", 0.1928, 0.1841, 0.9122], ["Cl", "1a", 0.2226, 0.635, 0.5644], ["Cl", "1a", 0.2945, 0.1443, 0.2615], ["Cl", "1a", 0.3541, 0.6056, 0.9695], ["Cl", "1a", 0.4063, 0.0852, 0.6575], ["Cl", "1a", 0.4552, 0.5494, 0.3347], ["Cl", "1a", 0.5064, 0.0332, 0.0178], ["Cl", "1a", 0.5617, 0.5028, 0.7143], ["Cl", "1a", 0.5986, 0.9395, 0.3773], ["Cl", "1a", 0.7314, 0.9541, 0.7703], ["Cl", "1a", 0.7666, 0.3929, 0.4319], ["Cl", "1a", 0.8192, 0.8592, 0.1245], ["Cl", "1a", 0.8765, 0.3454, 0.8122], ["Cl", "1a", 0.9206, 0.8065, 0.4879], ["Cl", "1a", 0.9765, 0.2883, 0.1739]], "relaxed_in": "r²SCAN", "starting_structure": "a calculated one from the Materials Project"}, "ground_state": {"method": "r²SCAN", "program": "our DFT code", "energy_above_hull_meV_per_atom": 8, "magnetic_order": "ferromagnetic", "kind_of_order_is_decided_in_this_method": false}, "notes_on_the_results": {"notes": ["The remaining notes are on the crystal's structure and ground state.", "The crystal's relaxation began in space group R-3 with 31 atoms in the primitive cell, and didn't keep that symmetry.", "In r²SCAN, a gap as narrow as this crystal's is often half the real one, or less."]}, "run_times": {"this_property": ["Our DFT code, r²SCAN single point with Bader charges (31 atoms, 80 k-points, spin-polarised): 3.4 min on 16 vCPUs (AMD EPYC)."]}}